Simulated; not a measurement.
{"formula": "TiTe2", "space_group": "P-3m1", "property": "the gap and the moments in HISS, a hybrid with two range separations", "method": {"name": "a middle-range hybrid, starting from the crystal as relaxed in r²SCAN+rVV10", "program": "dft", "run_in": "HISS", "in_general": "HISS has exact exchange only at middle range (Lucero et al., 2012). Spin–orbit coupling and zero-point motion are left out. Allowing for those, in our tests it usually beat HSE06 in main-group semiconductors above 1.5 eV (tetrahedral ones mostly within 0.3), copper and silver halides, and wide-gap ionic crystals, though there it stays too narrow. Narrower gaps were too wide, and transition-metal oxides' by up to 3 eV. The DFT code gives the levels and the moments, and our own scripts find the band edges among them.", "caveats": ["The authors of HISS fitted its three parameters partly to the band gaps of a small set of solids, and this crystal may have been among them."]}, "notes": ["The DFT code calculated the crystal as relaxed in r²SCAN+rVV10, with no atom moved, in HISS, which has exact exchange only at middle range, on PBE: at most 36%, where two electrons are 0.8 Å apart, and none where they meet or are far apart.", "The ground state has no moments and none were allowed here, so a gap that needs them would be missed."], "values": {"band_gap_by_HISS_in_eV": 0, "excess_of_the_least_direct_gap_over_the_band_gap_by_HISS_in_eV": null}, "structure": {"cell": {"a": 3.78, "c": 6.622}, "sites": [["Ti", "1a", 0, 0, 0], ["Te", "2d", "1/3", "2/3", 0.2565]], "relaxed_in": "r²SCAN+rVV10", "starting_structure": "a measured one from the Crystallography Open Database"}, "notes_on_the_results": {"notes": ["Band gap (HISS): none.", "Band gap (r²SCAN+rVV10): none, so it is a metal. The density of states at the Fermi level, averaged over about 0.1 eV, is 0.42 per eV per atom."]}, "run_times": {"this_calculation": ["HISS single point with band energies (3 atoms, 196 k-points, bands at 2 k-points): 24 s on 16 vCPUs (Intel Xeon).", "HISS single point (3 atoms, 196 k-points): 8 s on 16 vCPUs (AMD EPYC).", "Together these used 8.5 vCPU-minutes."]}}